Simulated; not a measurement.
{"formula": "Nb3Se2", "space_group": "I4/mmm", "property": "electron–phonon coupling and superconductivity", "method": {"name": "Harmonic phonons and their coupling to the electrons by linear response in r²SCAN, without spin–orbit coupling, and then the isotropic Eliashberg equations, with an assumed μ* of 0.13, the conventional value (arXiv:cond-mat/9604124), which we take at the phonons' root mean square energy", "program": "dft", "known_error": "In our tests on 39 superconductors it gave 0.3 to 5.5 times the measured transition temperature, and typically 1.3 times, on 20 its λ was typically 1.5 times the value inferred from experiment, and a few metals that hardly superconduct, or don't, got transitions of up to 12 K."}, "notes": ["The mesh of phonons stands for a supercell 15 Å wide. The electrons' smearing of 0.4 eV, with which the phonons were calculated, can hide a weak charge-density wave. For the sums over the Fermi surface, the phonons and their coupling were interpolated onto a much denser mesh.", "Our own script gets the gap at 0 K, which is Δ and not 2Δ, from the isotropic transition by Mitrović's fit, the coherence length from that gap, and the penetration depth from λ and the plasma energy, as means over directions for a crystal without defects."], "caution": "Some of these results are doubtful; see the notes after them.", "structure": {"cell": {"a": 3.401, "c": 16.912}, "sites": [["Nb", "2a", 0, 0, 0], ["Nb", "4e", 0, 0, 0.4067], ["Se", "4e", 0, 0, 0.1642]], "relaxed_in": "r²SCAN+rVV10", "starting_structure": "a calculated one from the Open Quantum Materials Database"}, "values": {"electron_phonon_coupling_lambda": 0.4, "lambda_by_the_element_that_moves": {"Nb": 0.24, "Se": 0.17}, "three_lowest_branches_share_of_lambda_percent": 30, "most_strongly_coupled_share_of_the_zone_that_gives_half_of_lambda_percent": 39, "superconducting_temperature_K": 0.34, "superconducting_temperature_at_other_mu_star_K": {"0.10": 0.8, "0.16": 0.11}, "superconducting_temperature_anisotropic_K": 0.45, "superconducting_temperature_by_mcmillans_formula_K": 0.39, "superconducting_temperature_by_allen_and_dynes_formula_K": 0.4, "superconducting_gap_meV": 0.052, "london_penetration_depth_nm": 57, "coherence_length_nm": 1800, "sommerfeld_coefficient_with_phonon_enhancement_mJ_per_K2_per_mol_of_formula_units": 5.4, "states_of_both_spins_at_fermi_level_per_eV_per_atom": 0.33, "plasma_energy_eV": 4.1, "root_mean_square_fermi_speed_1e6_m_per_s": 0.63, "coupling_weighted_logarithmic_mean_phonon_energy_meV": 17, "coupling_weighted_root_mean_square_phonon_energy_meV": 20, "lambda_times_mean_square_phonon_energy_meV2": 160, "phonon_energy_below_which_half_of_lambda_lies_meV": 18, "highest_phonon_energy_meV": 35}, "ground_state": {"method": "r²SCAN+rVV10", "program": "dft", "energy_above_hull_meV_per_atom": 22, "magnetic_order": "none"}, "notes_on_the_results": {"notes": ["The values aren't for the structure given, but for the one to which it relaxes again in r²SCAN without dispersion forces, where its volume is 3.7% larger and its cell's proportions change by 3%.", "The density of states is averaged over much less than 0.1 eV, and a mean over that range differs from it.", "The anisotropic transition temperature is from equations that let the gap vary over the Fermi surface, and follow the density of states away from the Fermi level. At a quarter of that temperature, the middle 90% of the states at the Fermi level have gaps of 0.035 to 0.090 meV, a spread of 95% of their mean. With a transition under 1 K, that spread is unsure, and isn't among the values.", "With an eighth of the points on the mesh for the Fermi surface, λ comes out within 1%, and the transition within 0.1 K. The full mesh's density of states is within 3% of the converged one. The phonons' own mesh wasn't refined. The phonons were calculated directly at none of the wavevectors that would double the primitive cell, so an instability there could be missed."]}, "run_times": {"this_property": ["r²SCAN single point (5 atoms, 100 k-points): 5 s on 4 vCPUs (Intel Xeon).", "r²SCAN relaxation, 2 runs (5 atoms): 7 s (512 k-points, 7 steps) and 17 s (800 k-points, 6 steps) on 4 vCPUs.", "r²SCAN DFPT electron–phonon coupling with its ground state, Boltzmann resistivity and Eliashberg equations (5 atoms, 200 k-points, 25-point q-mesh, 5,400-point fine k- and q-mesh): 10 min on 16 vCPUs (Intel Xeon).", "Together these used 2.7 vCPU-hours."]}}